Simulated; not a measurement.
{"formula": "EuClF", "space_group": "P4/nmm", "property": "phonon spectrum", "method": {"name": "harmonic phonons by finite displacements in r²SCAN", "program": "The DFT code for the forces and phonopy 4.13 for the interpolation, with our own scripts for the force constants and sums", "known_error": "In our tests of r²SCAN on magnetic insulators, mostly with a U, the highest optical frequency at Γ, without any longitudinal shift, was typically 1% from the measured one and at worst 35% (17 crystals), and the entropy, which lacks the spins' part, up to 22% too low (4)."}, "notes": ["The force constants are from frozen waves at 8 distinct wavevectors, on a superlattice that is at least 11 Å across.", "The LO–TO splitting is from Born charges and ε∞ found by perturbation theory with PBEsol+U, on the crystal as relaxed in PBEsol+U, with a U of 8.8 eV on Eu, so the longitudinal modes and the highest frequency are less sure than the rest.", "The optical frequencies at Γ are without the shift of the longitudinal modes.", "The sums over the modes are given whether or not the crystal survives to each temperature, and leave out anharmonicity, thermal expansion and the spins' part.", "An instability between the calculated wavevectors could be missed, as could a weak one to a uniform strain.", "The Debye temperature is that of a Debye spectrum with the same mean frequency, and can lie far from the usual one, which rests on the sound waves.", "The dispersion's lines are in the reciprocal axes of the conventional cell, and run from Γ up to the wave that doubles the primitive cell. A point with * is interpolated, which is least sure for the lowest branches, and can make a real mode imaginary. At ζ = 0 the longitudinal modes have their shift for that direction.", "The remaining notes are on the crystal's structure and ground state.", "r²SCAN can make the volume of a compound of divalent Eu 5% too small.", "r²SCAN puts europium's filled 4f states too high, so the real gap may be much wider than r²SCAN's.", "r²SCAN can choose the wrong magnetic order, or give one to a crystal that really has none."], "caution": "The crystal's structure or ground state is in some doubt; see the notes after the results.", "structure": {"origin_choice": 2, "cell": {"a": 4.087, "c": 6.978}, "sites": [["Eu", "2c", 0.25, 0.25, 0.2053], ["Cl", "2c", 0.25, 0.25, 0.6456], ["F", "2a", 0.75, 0.25, 0]], "relaxed_in": "r²SCAN", "starting_structure": "a calculated one from the Materials Project"}, "values": {"has_imaginary_modes": false, "highest_frequency_cm-1": 365, "optical_frequencies_at_gamma_cm-1": [82, 82, 130, 133, 133, 139, 169, 169, 190, 222, 222, 246, 292, 292, 314], "highest_longitudinal_frequency_at_gamma_cm-1": 365, "frequencies_at_zone_boundary_cm-1": {"Z": [40, 40, 69, 72, 72, 105, 131, 131, 170, 170, 190, 199, 222, 222, 246, 292, 292, 364], "R": [68, 68, 76, 76, 122, 122, 139, 139, 145, 145, 185, 185, 260, 260, 264, 264, 286, 286], "X": [75, 75, 81, 81, 128, 128, 138, 138, 146, 146, 176, 176, 260, 260, 265, 265, 288, 288], "A": [81, 81, 91, 91, 121, 121, 139, 139, 163, 163, 175, 175, 204, 204, 254, 254, 321, 321], "M": [82, 82, 90, 90, 124, 124, 128, 128, 164, 164, 184, 184, 204, 204, 252, 252, 324, 324]}, "dispersion_cm-1": {"(ζ, 0, 0)": {"ζ = 0": [0, 0, 0, 82, 82, 130, 133, 139, 162, 169, 169, 190, 222, 246, 292, 292, 297, 314], "ζ = 1/8*": [23, 23, 39, 82, 91, 126, 133, 138, 157, 168, 169, 191, 225, 246, 290, 290, 295, 310], "ζ = 1/4*": [44, 45, 74, 83, 109, 119, 134, 138, 149, 163, 169, 191, 234, 249, 284, 285, 292, 300], "ζ = 3/8*": [63, 65, 82, 90, 118, 124, 138, 138, 142, 155, 170, 185, 246, 256, 273, 275, 289, 292], "ζ = 1/2": [75, 75, 81, 81, 128, 128, 138, 138, 146, 146, 176, 176, 260, 260, 265, 265, 288, 288]}, "(ζ, ζ, 0)": {"ζ = 0": [0, 0, 0, 82, 82, 130, 133, 139, 162, 169, 169, 190, 222, 246, 292, 292, 297, 314], "ζ = 1/8*": [32, 32, 54, 90, 91, 124, 131, 137, 158, 164, 171, 193, 220, 247, 282, 294, 298, 307], "ζ = 1/4": [59, 61, 87, 101, 108, 120, 127, 132, 153, 157, 177, 193, 214, 249, 254, 279, 306, 310], "ζ = 3/8*": [75, 82, 85, 96, 122, 124, 126, 127, 160, 160, 182, 186, 207, 221, 251, 260, 319, 320], "ζ = 1/2": [82, 82, 90, 90, 124, 124, 128, 128, 164, 164, 184, 184, 204, 204, 252, 252, 324, 324]}, "(0, 0, ζ)": {"ζ = 0": [0, 0, 0, 82, 82, 130, 133, 133, 169, 169, 190, 198, 222, 222, 246, 292, 292, 365], "ζ = 1/8*": [13, 13, 22, 81, 81, 127, 133, 133, 169, 169, 190, 198, 222, 222, 246, 292, 292, 365], "ζ = 1/4*": [26, 26, 43, 78, 78, 120, 132, 132, 170, 170, 190, 198, 222, 222, 246, 292, 292, 365], "ζ = 3/8*": [36, 36, 60, 74, 74, 111, 131, 131, 170, 170, 190, 199, 222, 222, 246, 292, 292, 364], "ζ = 1/2": [40, 40, 69, 72, 72, 105, 131, 131, 170, 170, 190, 199, 222, 222, 246, 292, 292, 364]}}, "density_of_states": {"bin_width_cm-1": 20, "percent_of_modes": [0, 1, 3, 9, 9, 4, 18, 6, 8, 7, 3, 4, 8, 5, 6, 5, 1, 0, 0]}, "mean_frequency_cm-1": 171, "mean_frequency_by_element_cm-1": {"Eu": 99, "Cl": 157, "F": 257}, "debye_temperature_of_the_mean_frequency_K": 328, "widest_gap_cm-1": 0, "zero_point_energy_meV_per_atom": 31.8, "vibrational_free_energy_meV_per_atom": {"50 K": 31, "100 K": 27, "200 K": 8, "298 K": -22, "600 K": -156, "1000 K": -394}, "vibrational_entropy_J_per_K_mol_atoms": {"50 K": 3.7, "100 K": 11.5, "200 K": 24.6, "298 K": 33.7, "600 K": 50.5, "1000 K": 63.1}, "isochoric_heat_capacity_J_per_K_mol_atoms": {"50 K": 7.3, "100 K": 15.5, "200 K": 21.6, "298 K": 23.3, "600 K": 24.5, "1000 K": 24.8}, "isochoric_specific_heat_at_298_K_J_per_g_K": 0.339, "mean_on_site_force_constant_N_per_m": {"Eu": 103, "Cl": 55, "F": 77}, "rms_displacement_along_one_axis_at_298_K_Å": {"Eu": 0.093, "Cl": 0.109, "F": 0.103}, "rms_displacement_along_one_axis_at_0_K_Å": {"Eu": 0.036, "Cl": 0.057, "F": 0.062}, "rms_displacement_by_axis_at_298_K_Å": {"Eu": {"c": 0.098, "perpendicular to c": 0.09}, "Cl": {"c": 0.107, "perpendicular to c": 0.11}, "F": {"c": 0.106, "perpendicular to c": 0.102}}}, "ground_state": {"method": "r²SCAN", "program": "dft", "energy_above_hull_meV_per_atom": 0, "magnetic_order": "ferromagnetic", "kind_of_order_is_decided_in_this_method": false}, "notes_on_the_results": {"notes": ["The zone's boundary is listed only where a wave doubles the cell. The softest mode there has 85% of its kinetic energy on Eu, and moves the atoms mostly perpendicular to c.", "The spectrum has no gap wider than 6 cm⁻¹.", "The forces are those of its calculated ferromagnetic order at 0 K.", "The remaining notes are on the crystal's structure and ground state.", "The magnetic order is undecided, since the lowest states are too close to rank with confidence.", "The gap depends on the order: in r²SCAN and on the same k-points, another state, with opposed spins and no net moment, has a gap that is 0.15 eV wider."]}, "run_times": {"this_property": ["r²SCAN single point (6 atoms, 256 k-points, spin-polarised): 17 s on 4 vCPUs (AMD EPYC).", "r²SCAN single point, 25 runs (spin-polarised): from 15 s (6 atoms, 256 k-points) to 77 s (24 atoms, 64 k-points) on 16 vCPUs (AMD EPYC), summing to 15 min.", "PBEsol+U single point, 2 runs (6 atoms, spin-polarised): 7 s (72 k-points) and 12 s (384 k-points) on 4 vCPUs (AMD EPYC).", "PBEsol+U relaxation (6 atoms, 72 k-points, spin-polarised, 6 steps): 11 s on 4 vCPUs (AMD EPYC).", "PBEsol+U single point with band energies, 2 runs (6 atoms, 384 k-points, spin-polarised): 14 s (bands at 25 k-points) and 17 s (bands at 70 k-points) on 4 vCPUs (AMD EPYC).", "PBEsol+U DFPT permittivity and Born charges with their ground state (6 atoms, 72 k-points, 144-point k-mesh for the field's response in a reduced basis, 480-point k-mesh for the sum of the electric susceptibility, spin-polarised): 2.5 min on 4 vCPUs (AMD EPYC).", "phonopy, phonon spectrum and thermal properties from given force constants (6 atoms): 1 s on 4 vCPUs (AMD EPYC).", "phonopy, phonon density of states from given force constants (6 atoms): 1 s on 4 vCPUs (AMD EPYC).", "phonopy, phonon dispersion from given force constants (6 atoms): 2 s on 4 vCPUs (AMD EPYC).", "Together these used 4.3 vCPU-hours."]}}